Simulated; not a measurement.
{"formula": "IrGe", "space_group": "P6_3/mmc", "property": "relaxed structure and formation energy", "method": {"name": "r²SCAN", "program": "our DFT code", "known_error": "On alloys and other crystals with few anions or none in our tests, it missed measured formation enthalpies by 0.05 eV per atom and volumes by 1.5% on average. Its competing phases and elements may have used one too. Put on one zero, their energies agreed within 0.13 meV per atom in nine of ten, but about one magnetic run in fifty ended in another state."}, "notes": ["A learned potential took the relaxation's first steps, and DFT finished it. No distortion of lower symmetry was looked for, except any that an order of spins or orbitals brings, so the crystal may be unstable against one.", "The values with spin–orbit coupling rest on a further run, with no atom moved. All the others leave it out. In our tests on six compounds, our DFT code and VASP differed by 0.01 eV per atom on average in the coupling's effect on the formation energy.", "The hull is built from a list of measured and predicted phases of these elements, in the same method. Most of those were relaxed by a learned potential and then loosely by DFT, which in a few left the potential's cell as it was.", "In our tests the cohesive energies of 22 transition metals missed by 0.4 eV per atom on average, and a compound carries its elements' errors in proportion.", "The states at the Fermi level are averaged over about 0.1 eV.", "The formation energy is relative to fcc Ir and diamond Ge."], "structure": {"cell": {"a": 3.687, "c": 5.492}, "sites": [["Ir", "2a", 0, 0, 0], ["Ge", "2c", "1/3", "2/3", 0.25]], "relaxed_in": "r²SCAN", "before_relaxation": {"source": "a calculated one from the Alexandria database", "space_group": "P6_3/mmc", "cell": {"a": 3.721, "c": 5.541}, "sites": [["Ir", "2a", 0, 0, 0], ["Ge", "2c", "1/3", "2/3", 0.25]]}}, "values": {"formation_energy_eV_per_atom": -0.277, "energy_above_hull_meV_per_atom": 59, "cohesive_energy_eV_per_atom": 5.78, "band_gap_eV": 0.0, "states_at_fermi_level_per_eV_per_atom": 0.34, "unenhanced_sommerfeld_coefficient_mJ_per_K2_per_mol_of_atoms": 0.8, "density_g_per_cm3": 13.6, "volume_Å3_per_atom": 16.17, "magnetic_order": "none", "formation_energy_with_spin_orbit_eV_per_atom": -0.25, "band_gap_with_spin_orbit_eV": 0.0, "states_at_fermi_level_with_spin_orbit_per_eV_per_atom": 0.37, "dimensions_of_bonding": 3, "is_polar": false, "nearest_neighbours_Å": {"Ir–Ge": 2.53}, "neighbours": {"Ir": "6 Ge at 2.53 Å and 2 Ir at 2.75 Å", "Ge": "6 Ir at 2.53 Å [distorted trigonal prism]"}, "shortest_distances_of_other_pairs_Å": {"Ge–Ge": 3.47}, "lowest_mixture_of_other_formulas": [{"formula": "Ir4Ge5", "space_group": "P-4c2", "share_of_atoms": 0.9, "formation_energy_eV_per_atom": -0.355, "structure_is_from": "the Materials Project"}, {"formula": "Ir", "share_of_atoms": 0.1}], "energy_above_that_mixture_meV_per_atom": 43}, "measured": ["Measured on IrGe (Pnma): Sommerfeld coefficient 1.76 mJ/(K² mol of atoms) (below 6 K, from the heat capacity, on a polycrystal).", "Measured on IrGe (phase not stated): band gap 0 eV (a metal, no gap).", "Measured on IrGe (Pnma): formation enthalpy -66.21 kJ/mol, or -0.3431 eV/atom (direct synthesis calorimetry).", "Measured on IrGe (Pnma): formation enthalpy -66.2 kJ/mol (by direct synthesis calorimetry).", "Measured on GeIr (Pnma): volume 15.37 Å³/atom (diffraction)."], "notes_on_the_results": {"notes": ["The crystal lies 59 meV per atom above another structure of this formula, a measured one (COD 9008933) in space group Pnma. That structure has a formation energy of −0.335 eV per atom and 15.6 Å³ per atom, and is listed with 8 atoms in its primitive cell. On its own mesh of k-points, that structure's gap is zero in r²SCAN.", "The relaxed crystal is itself among the listed phases, one built by analogy with a form of IrSn.", "No lower state came from starting with parallel spins."]}, "run_times": {"relaxation_and_ground_state": ["The learned potential PET-MAD, first guess at the structure, which DFT may not use (4 atoms): 13 s on 4 vCPUs (AMD EPYC).", "Our DFT code, r²SCAN single point, 4 runs (4 atoms): from 6 s (700 k-points, light settings) to 9 s (700 k-points, spin-polarised, light settings) on 4 vCPUs (AMD EPYC), summing to 31 s.", "Our DFT code, r²SCAN relaxation (4 atoms, 700 k-points, 5 steps): 10 s on 4 vCPUs (AMD EPYC).", "Our DFT code, r²SCAN relaxation (4 atoms, 3,888 k-points, 4 steps): 14 s on 16 vCPUs (AMD EPYC).", "Our DFT code, r²SCAN single point with band energies (4 atoms, 847 k-points, bands at 259 k-points): 9 s on 4 vCPUs (AMD EPYC).", "Our DFT code, r²SCAN single point with density of states (4 atoms, 2,816 k-points): 17 s on 4 vCPUs (AMD EPYC).", "Our DFT code, r²SCAN+SOC single point with density of states (4 atoms, 2,816 k-points): 14 s on 16 vCPUs (AMD EPYC).", "Together these used 13 vCPU-minutes."]}}